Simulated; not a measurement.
{"formula": "Ba3SrSn12", "space_group": "Pmm2", "property": "plasma frequency and Fermi velocity", "method": {"name": "r²SCAN", "program": "The DFT code and BoltzTraP2 26.3.1", "known_error": "In our tests on 28 metals, its plasma frequencies missed the measured ones by 13% in the median and were mostly too high, most of all in the magnets Fe and FeSn, at 1.7 and 2.6 times the measured."}, "notes": ["BoltzTraP2 interpolated the bands from 504 irreducible k-points. The sums over the Fermi surface are at 300 K, without spin–orbit coupling. The plasma frequency is Drude's, unscreened. All electrons are taken to have one mean free path λ, which isn't calculated. Correlations that make electrons heavier are left out.", "The remaining notes are on the crystal's structure and ground state.", "r²SCAN puts grey tin, the reference for Sn, about 0.1 eV per atom too far below white tin, the metal (against the real difference in Mehl et al., arXiv:2010.07168). So a metal's formation energy can be about 0.1 eV too high for each Sn atom, as our fit to measured intermetallics also finds, with a wide scatter. That changes its energy above the hull only where elemental Sn is a competing phase."], "structure": {"cell": {"a": 5.603, "b": 7.268, "c": 12.588}, "sites": [["Ba", "1a", 0, 0, 0], ["Ba", "1b", 0, 0.5, 0.5003], ["Ba", "1c", 0.5, 0, 0.6663], ["Sr", "1d", 0.5, 0.5, 0.1669], ["Sn", "1a", 0, 0, 0.4673], ["Sn", "1b", 0, 0.5, 0.9769], ["Sn", "1c", 0.5, 0, 0.1912], ["Sn", "1d", 0.5, 0.5, 0.6987], ["Sn", "2g", 0, 0.2112, 0.2604], ["Sn", "2g", 0, 0.2936, 0.7676], ["Sn", "2h", 0.5, 0.2094, 0.3986], ["Sn", "2h", 0.5, 0.2924, 0.9067]], "relaxed_in": "r²SCAN", "starting_structure": "a calculated one from the Materials Project"}, "values": {"plasma_frequency_eV": 4.87, "rms_fermi_velocity_1e5_m_per_s": 8.57, "resistivity_times_mean_free_path_1e-16_ohm_m2": 20.0, "lowest_plasma_frequency_eV": 2.26, "highest_plasma_frequency_eV": 7.75, "resistivity_times_mean_free_path_along_best_axis_1e-16_ohm_m2": 8.62, "resistivity_times_mean_free_path_along_worst_axis_1e-16_ohm_m2": 63.4}, "ground_state": {"method": "r²SCAN", "program": "dft", "energy_above_hull_meV_per_atom": 42, "magnetic_order": "none"}, "notes_on_the_results": {"notes": ["The plasma frequency is 7.75 eV along a, 2.44 along b and 2.26 along c, with a root mean square of 4.87. On their own k-mesh, these sums have 0.40 states per eV and atom at the Fermi level.", "The resistivity times λ is 8.62 × 10⁻¹⁶ Ω m² along a, 53.9 along b and 63.4 along c, with a harmonic mean of 20.0."]}, "run_times": {"this_property": ["r²SCAN single point with band energies, 7 runs (16 atoms, 108 k-points): from 24 s (bands at 36 k-points) to 3.3 min (bands at 320 k-points) on 16 vCPUs, summing to 11 min.", "BoltzTraP2, band interpolation and Boltzmann transport, 4 runs (16 atoms): from 3 s (8 bands, 36 irreducible k-points) to 6 s (9 bands, 504 irreducible k-points) on 4 vCPUs (AMD EPYC), summing to 19 s.", "Together these used 3.1 vCPU-hours."]}}